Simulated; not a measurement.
{"formula": "ZrO(SeO4)", "space_group": "C2/c", "property": "refractive index and optical absorption", "method": {"name": "r²SCAN by independent particles, moved to HSE06's gap, without excitons, local fields, phonons or spin–orbit coupling", "program": "dft", "known_error": "In our tests on 54 crystals with direct gaps over 1.2 eV, it missed the refractive index measured below the gap by 3% on average, while Abbe numbers were about a quarter too high, and absorption near the edge was often only half the measured."}, "notes": ["Coordinates of k are in the reciprocal axes of the conventional cell.", "The remaining notes are on the crystal's structure and ground state.", "The gap in r²SCAN is typically 20 to 30% too narrow, by our tests."], "values": {"refractive_index_at_long_wavelengths": 1.81, "electronic_permittivity": 3.29, "refractive_index_at_589_nm": 1.84, "refractive_index_at_589_nm_by_polarisation": {"perpendicular to the bc plane": 1.75, "along b": 1.77, "along c": 2.01}, "birefringence_at_long_wavelengths": 0.233, "birefringence_at_589_nm": 0.258, "abbe_number": 37, "onset_of_direct_absorption_at_1_per_μm_eV": 5.12, "onset_above_band_gap_eV": 0.62, "onset_of_direct_absorption_at_10_per_μm_eV": 5.79, "direct_absorption_at_589_nm_per_μm": 0, "efficiency_of_an_ideal_solar_cell_0.5_μm_thick_by_direct_absorption_percent": 0.0}, "structure": {"cell": {"a": 7.976, "b": 7.741, "c": 7.705, "beta": 119.19}, "sites": [["Zr", "4a", 0, 0, 0], ["Se", "4e", 0, 0.3872, 0.25], ["O", "4e", 0, 0.9394, 0.25], ["O", "8f", -0.0093, 0.2697, 0.067], ["O", "8f", 0.1888, 0.5109, 0.3402]], "relaxed_in": "r²SCAN", "starting_structure": "a calculated one from the Alexandria database"}, "ground_state": {"method": "r²SCAN", "program": "dft", "energy_above_hull_meV_per_atom": 65, "magnetic_order": "none"}, "notes_on_the_results": {"notes": ["Every transition is moved up by 1.31 eV, which makes the least direct gap 4.52 eV, as in HSE06. That is also its band gap, to within 0.02 eV.", "The transition across r²SCAN's least direct gap, at the zone-boundary point k = (0, 1, 0), is weak: its Kane energy 2|p|²/m is 0.07 eV, as a mean over polarisations. The first transition at that point whose mean Kane energy is 1 eV or more lies 1.88 eV higher.", "Direct absorption that is under 1 per μm, but can still matter in a thick piece, begins at the least direct gap of 4.52 eV.", "Some polarisation reaches 1 per μm at 5.03 eV, and at 5.28 eV all of them do, a spread of 0.25 eV.", "Up to 12 eV, the mean ε₂, smoothed, has peaks of 4.4 at 6.6 eV, 4.0 at 8.1 eV, 3.1 at 8.8 eV and 3.8 at 11.5 eV.", "The onsets share the error of HSE06's gap. In our tests on crystals other than halides to which it gave 4 to 6 eV, HSE06 missed 14 measured band gaps by 0.4 eV on average, nearly always too narrow, and 28 edges of absorption by as much, either way."]}, "run_times": {"this_property": ["HSE06 single point with band energies (14 atoms, 32 k-points, bands at 4 k-points): 83 s on 16 vCPUs (AMD EPYC).", "r²SCAN single point with independent-particle optics, 2 runs (14 atoms, 75 k-points): 16 s (1 k-point for the optics, 33 empty bands) and 5.2 min (54 empty bands) on 4 vCPUs (Intel Xeon).", "Together these used 44 vCPU-minutes."]}}